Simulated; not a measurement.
{"subject": "A step of wet etching: the Al–N bond of AlF₂(H₂O)–NHAl(OH)₂(H₂O), attacked in water by HF₂⁻, with 3 further water molecules", "context": "The cluster is a free molecule that stands for one site of AlN, with no lattice to hold it. A metal starts with at most four neighbours here, fewer than it has in many solids, and so may react far more easily than its film. Its levels include its uptake of water, which is taken to be fast, so they aren't like for like with a nonmetal's. It can take up only the case's own few waters, which it shares with any second metal, so it may still have too few. The etchant is met in buffered and dilute HF. Clusters and etchants are crossed systematically, so this needn't be a workable etch, and one step's rate isn't a film's etch rate.", "cluster_smiles": "[OH][Al]([OH])(<-[OH2])[NH:2][Al:1](<-[OH2])([F])[F]", "etchant_smiles": "[F-:3].F", "numbered_atoms": "1 is the centre, 2 leaves it, and 3 or an atom like it attacks. Protons on N, O, S and halogens are free to move, so the names are of the starting forms.", "total_charge": -1, "method": {"search": "A learned potential (OrbMol-v2), with a correction for the solvent that we fitted to DFT, searched at random for the complexes, intermediates and saddles, with protons passing directly or by way of the other molecules. It kept only paths on which the named etchant breaks the named bond, though a water may bind the centre too, and which leave the cluster's other bonds whole. So an attack by another of the molecules, on another bond or on a capping group may be faster. It also left out structures with a further bridge to a metal, which can be much lower. Most of that search ran on a quicker network that we taught to copy the potential, which then refined the lowest. A second search tried more of the waters on each metal, and other ways of sharing them and their protons, at the minima and saddles of the likelier paths, and a third did so again at those that then seemed to decide the barrier. DFT converged those that seemed clearly lower, and ωB97M-V chose among them. B3LYP-D4 binds each of a metal's ligands about 10 kJ/mol more weakly than ωB97M-V. That, and its liking for H₃O⁺, were then allowed for in choosing those forms, the paths and the side wells. All structures are closed shells, so no path by way of radicals, or of the solid's own electrons and holes, was searched.", "structures_and_vibrations": "B3LYP-D4 in PySCF, in a C-PCM continuum of water with SMD's radii (but at least 2 Å for metals), then converged the lowest candidates, followed each saddle downhill to both its ends by relaxations in short steps, and gave the vibrations, by differences of its forces. Its basis is def2-SVP on H to F, and def2-TZVP on heavier atoms without the main groups' f functions, with diffuse functions on N, chalcogens and halogens. Every structure, vibration and energy here is from DFT or beyond. ", "energies": "Final energies are single points by PySCF, in the def2-TZVPD basis with density fitting, in SMD's continuum of water at 25 °C, with SMD18's radii for Br and I and at least 2 Å for each metal. Elements past Kr have def2's scalar-relativistic core potentials, and there is no other relativity, no spin–orbit coupling and no counterpoise correction. The second continuum is C-PCM, with 1.2 times the van der Waals radii (1.32 Å for H, and at least 2.4 Å for metals) and no surface tensions. The values in a vacuum are on the same structures. There most ions with two or more negative charges don't bind their last electrons, which only the basis holds in. CCSD(T) is a composite estimate of its basis limit in a vacuum, with ωB97M-V's solvation energy added: Hartree–Fock in quadruple zeta, MP2's correlation extrapolated from triple and quadruple zeta (both by PySCF), and Psi4's DLPNO-CCSD(T) less its local MP2 in triple zeta, with its normal cut-offs, but for a tight one on pairs and looser ones on triples. The bases are jun-cc-pV(n+d)Z for H, B to F and Al to Cl, cc-pwCVnZ for the d block, and aug-cc-pwCVnZ less its highest diffuse shell for the heavier p block, with core potentials from Cu on. The d block's outer cores and the heavier p block's d shells are correlated, and other cores are frozen. On 14 small reactions of ours, the local approximation was 0.014 eV (0.6% of their mean size) from canonical CCSD(T) on average, and at most 0.04 eV (3%), and bound every complex a little too weakly.", "charges_and_bond_orders": "Charges, Wiberg's bond orders (both in intrinsic atomic orbitals) and frontier levels are ωB97M-V's in SMD. Atoms are numbered by their lines in that point's own structure, and angles are in degrees.", "free_energies": "A free energy adds to each method's energy the zero-point and thermal terms of a rigid rotor and harmonic oscillator, with Grimme's free-rotor entropy for soft modes, at 1 mol/L. Each state is the lowest arrangement that was found for it, with no symmetry number or entropy of conformers, so values are for one bond. Changes of conformer and of hydrogen bonds, the moves of protons away from an intermediate's centre or within the reactants' and products' complexes, and a metal's uptake of water are all taken to be fast.", "barriers_and_rates": "The barrier is the largest rise in free energy along the path, from the separate reactants, their complex, or any intermediate that is reached before that rise's top. B3LYP-D4, with estimated thermal terms, judges which minima off the path are so reached. But where such a minimum seemed deep enough to raise the barrier, and its way in lay within about 30 kJ/mol of that top, ωB97M-V at 25 °C settles it for all methods. Every method's barrier is along the path that is lowest by ωB97M-V, which needn't be its own lowest. Rates are Eyring's, with no tunnelling or recrossing. The continuum is that of pure water at 25 °C at every temperature, which is a rough stand-in for a hot or concentrated bath, and its own entropy is counted in the energy. Bringing molecules together costs a gas's entropy here, so a barrier from the separate reactants probably grows too fast with temperature, by roughly 15 kJ/mol in 100 K, and these rates give no reliable activation energy."}, "known_errors": "These calculations missed their check against measurements, in every method. On 31 measured rates of molecules in water, ωB97M-V's barriers are 13 kJ/mol (17%) off on average, which is over a hundredfold in rate. It orders 49 of 53 clearly different pairs of molecules' rates rightly, but its differences are about as far off as the measured ones are large. Against 19 etch rates of Si, Ge and their compounds, each taken as one site's barrier, it's 27 kJ/mol (30%) off, and orders only 16 of 21 clear pairs rightly, so it doesn't predict selectivities. Its 22 activation energies are 30 kJ/mol (51%) too low on average. No molecule tested an oxidation, fluoride's attack on Si, or any bond of Si or Ge but Si–O, and nothing tested HfO₂, ZrO₂, a low-k film or any III–V compound but AlN. For metals, ωB97M-V's barriers are 15 kJ/mol (29%) too low on average for eight exchanges on dissolved Al and Ga. Against nine etch rates of metals' oxides they are 44 (54%) too low, and order only 8 of 14 clear pairs rightly. In our own tests, three new searches in place of the one, with an earlier and less thorough way of following them up, moved 102 barriers by 4 kJ/mol (6%) on average, 13 of them by over 10, and by at most 26. Converging and vibrating the structures again in a triple-zeta basis on every atom moved 21 smaller cases' barriers by 1.2 kJ/mol (1.4%) on average, and by at most 4. The forces leave out the grid's response. Adding it, on a finer grid, moved 34 structures' free energies by 0.3 kJ/mol on average (0.4% of a typical barrier), and by at most 3.", "separate_reactants": {"about": "The zero of every level is the cluster alone at 1 mol/L, and the etchant together with its waters at 1 mol/L, each in the continuum. The cluster's form has NH₂(Al)(Al) and OH(Al) in place of the named form's NH(Al)(Al) and OH₂(Al), since none was found that is clearly lower by ωB97M-V. Its metal has taken up no more water there, so the other levels include any that it then binds. The etchant's waters are arranged as in a further search, for forms with fewer hydrogen bonds, whose softer vibrations lower the free energy. ", "cluster": {"centre": "Al6", "centre's_charge": 1.65, "centre's_neighbours": [{"atoms": "Al6–N5", "group": "NH₂(Al), which leaves", "length_ang": 1.907, "bond_order": 0.46, "charge": -1.07, "hydrogen_bonds_accepted": 0}, {"atoms": "Al6–O7", "group": "OH", "length_ang": 1.76, "bond_order": 0.56, "charge": -0.92, "hydrogen_bonds_accepted": 1, "angle_from_the_leaving_atom": 104}, {"atoms": "Al6–F8", "group": "F", "length_ang": 1.698, "bond_order": 0.57, "charge": -0.66, "hydrogen_bonds_accepted": 0, "angle_from_the_leaving_atom": 111}, {"atoms": "Al6–F9", "group": "F", "length_ang": 1.699, "bond_order": 0.56, "charge": -0.66, "hydrogen_bonds_accepted": 0, "angle_from_the_leaving_atom": 107}], "highest_filled_eV": -11.165, "lowest_empty_eV": 0.431}, "etchant_with_its_waters": {"molecules": "HF₂⁻ + 3 H₂O", "highest_filled_eV": -11.33, "imaginary_modes_counted_as_real_per_cm": ["52i"]}}, "mechanism": "binding first: the metal takes a new group, beside its waters or in place of one, and the bond breaks afterwards", "lowest_path_found": [{"point": "the reactants' complex", "molecules": "Al₂H₁₄NO₇F₂⁺ + 2 F⁻", "free_energy_at_25_C_kJ_per_mol": {"ωB97M-V": -1.5, "PBE0-D3(BJ)": 7.8, "r²SCAN-D4": -14.1, "LC-ωPBE-D3(BJ)": 2.2, "ωB97M-V in C-PCM": -16.7}, "energy_without_thermal_terms_by_ωB97M-V_kJ_per_mol": -105.2, "centre": "Al6", "centre's_charge": 1.49, "centre's_neighbours": [{"atoms": "Al6–N5", "group": "NH₂(Al), which leaves", "length_ang": 2.004, "bond_order": 0.4, "charge": -1.04, "hydrogen_bonds_accepted": 0}, {"atoms": "Al6–O7", "group": "OH₂", "length_ang": 1.963, "bond_order": 0.35, "charge": -0.74, "hydrogen_bonds_accepted": 0, "angle_from_the_leaving_atom": 90}, {"atoms": "Al6–F8", "group": "F", "length_ang": 1.782, "bond_order": 0.47, "charge": -0.7, "hydrogen_bonds_accepted": 0, "angle_from_the_leaving_atom": 175}, {"atoms": "Al6–F9", "group": "F", "length_ang": 1.78, "bond_order": 0.47, "charge": -0.71, "hydrogen_bonds_accepted": 0, "angle_from_the_leaving_atom": 91}, {"atoms": "Al6–O12", "group": "OH₂", "length_ang": 2.007, "bond_order": 0.32, "charge": -0.73, "hydrogen_bonds_accepted": 0, "angle_from_the_leaving_atom": 91}, {"atoms": "Al6–O14", "group": "OH₂", "length_ang": 1.968, "bond_order": 0.34, "charge": -0.74, "hydrogen_bonds_accepted": 0, "angle_from_the_leaving_atom": 92}]}, {"point": "saddle 1", "what": "Between the two ends of its descents, Al6–F10 forms.", "unstable_mode_per_cm": "112i", "that_mode_mostly_changes": ["Al6–F10"], "free_energy_at_25_C_kJ_per_mol": {"ωB97M-V": 13.5, "PBE0-D3(BJ)": 23.3, "r²SCAN-D4": 1.8, "LC-ωPBE-D3(BJ)": 19.9, "ωB97M-V in C-PCM": -0.6}, "energy_without_thermal_terms_by_ωB97M-V_kJ_per_mol": -89.2, "centre": "Al6", "centre's_charge": 1.56, "centre's_neighbours": [{"atoms": "Al6–N5", "group": "NH₂(Al), which leaves", "length_ang": 1.888, "bond_order": 0.49, "charge": -1.04, "hydrogen_bonds_accepted": 0}, {"atoms": "Al6–O7", "group": "OH", "length_ang": 1.77, "bond_order": 0.55, "charge": -0.96, "hydrogen_bonds_accepted": 1, "angle_from_the_leaving_atom": 115}, {"atoms": "Al6–F8", "group": "F", "length_ang": 1.727, "bond_order": 0.52, "charge": -0.68, "hydrogen_bonds_accepted": 0, "angle_from_the_leaving_atom": 103}, {"atoms": "Al6–F9", "group": "F", "length_ang": 1.711, "bond_order": 0.55, "charge": -0.66, "hydrogen_bonds_accepted": 0, "angle_from_the_leaving_atom": 114}, {"atoms": "Al6–F10", "group": "F", "length_ang": 2.645, "bond_order": 0.12, "charge": -0.7, "hydrogen_bonds_accepted": 1, "angle_from_the_leaving_atom": 77}]}, {"point": "intermediate 1", "what": "an intermediate with the bond whole, and a new group other than water on the metal", "molecules": "Al₂H₈NO₄F₃ + F⁻ + 3 H₂O", "free_energy_at_25_C_kJ_per_mol": {"ωB97M-V": -25.9, "PBE0-D3(BJ)": -28.4, "r²SCAN-D4": -40.8, "LC-ωPBE-D3(BJ)": -19.5, "ωB97M-V in C-PCM": -38.7}, "energy_without_thermal_terms_by_ωB97M-V_kJ_per_mol": -118.2, "centre": "Al6", "centre's_charge": 1.57, "centre's_neighbours": [{"atoms": "Al6–N5", "group": "NH₂(Al), which leaves", "length_ang": 1.933, "bond_order": 0.44, "charge": -1.06, "hydrogen_bonds_accepted": 0}, {"atoms": "Al6–O7", "group": "OH₂", "length_ang": 1.996, "bond_order": 0.33, "charge": -0.73, "hydrogen_bonds_accepted": 0, "angle_from_the_leaving_atom": 87}, {"atoms": "Al6–F8", "group": "F", "length_ang": 1.742, "bond_order": 0.5, "charge": -0.64, "hydrogen_bonds_accepted": 1, "angle_from_the_leaving_atom": 122}, {"atoms": "Al6–F9", "group": "F", "length_ang": 1.729, "bond_order": 0.53, "charge": -0.67, "hydrogen_bonds_accepted": 0, "angle_from_the_leaving_atom": 121}, {"atoms": "Al6–F10", "group": "F", "length_ang": 1.792, "bond_order": 0.44, "charge": -0.65, "hydrogen_bonds_accepted": 1, "angle_from_the_leaving_atom": 91}]}, {"point": "saddle 2", "what": "Between the two ends of its descents, Al6–F11 forms.", "unstable_mode_per_cm": "95i", "that_mode_mostly_changes": ["Al6–F11"], "free_energy_at_25_C_kJ_per_mol": {"ωB97M-V": -7.2, "PBE0-D3(BJ)": -1.2, "r²SCAN-D4": -20.3, "LC-ωPBE-D3(BJ)": 3.2, "ωB97M-V in C-PCM": -20.3}, "energy_without_thermal_terms_by_ωB97M-V_kJ_per_mol": -102.2, "centre": "Al6", "centre's_charge": 1.53, "centre's_neighbours": [{"atoms": "Al6–N5", "group": "NH₂(Al), which leaves", "length_ang": 2.002, "bond_order": 0.4, "charge": -1.05, "hydrogen_bonds_accepted": 0}, {"atoms": "Al6–O7", "group": "OH₂", "length_ang": 1.935, "bond_order": 0.37, "charge": -0.74, "hydrogen_bonds_accepted": 0, "angle_from_the_leaving_atom": 85}, {"atoms": "Al6–F8", "group": "F", "length_ang": 1.775, "bond_order": 0.47, "charge": -0.66, "hydrogen_bonds_accepted": 1, "angle_from_the_leaving_atom": 166}, {"atoms": "Al6–F9", "group": "F", "length_ang": 1.743, "bond_order": 0.51, "charge": -0.69, "hydrogen_bonds_accepted": 0, "angle_from_the_leaving_atom": 95}, {"atoms": "Al6–F10", "group": "F", "length_ang": 1.774, "bond_order": 0.46, "charge": -0.65, "hydrogen_bonds_accepted": 1, "angle_from_the_leaving_atom": 89}, {"atoms": "Al6–F11", "group": "F", "length_ang": 2.815, "bond_order": 0.1, "charge": -0.63, "hydrogen_bonds_accepted": 2, "angle_from_the_leaving_atom": 90}]}, {"point": "intermediate 2", "what": "an intermediate with the bond whole, and a new group other than water on the metal", "molecules": "Al₂H₁₀NO₅F₄⁻ + 2 H₂O", "free_energy_at_25_C_kJ_per_mol": {"ωB97M-V": -47.5, "PBE0-D3(BJ)": -30.1, "r²SCAN-D4": -54.0, "LC-ωPBE-D3(BJ)": -33.6, "ωB97M-V in C-PCM": -63.8}, "energy_without_thermal_terms_by_ωB97M-V_kJ_per_mol": -154.2, "centre": "Al6", "centre's_charge": 1.49, "centre's_neighbours": [{"atoms": "Al6–N5", "group": "NH₂(Al), which leaves", "length_ang": 2.043, "bond_order": 0.36, "charge": -1.04, "hydrogen_bonds_accepted": 0}, {"atoms": "Al6–O7", "group": "OH₂", "length_ang": 2.061, "bond_order": 0.29, "charge": -0.73, "hydrogen_bonds_accepted": 0, "angle_from_the_leaving_atom": 91}, {"atoms": "Al6–F8", "group": "F", "length_ang": 1.792, "bond_order": 0.46, "charge": -0.71, "hydrogen_bonds_accepted": 0, "angle_from_the_leaving_atom": 91}, {"atoms": "Al6–F9", "group": "F", "length_ang": 1.831, "bond_order": 0.4, "charge": -0.66, "hydrogen_bonds_accepted": 1, "angle_from_the_leaving_atom": 88}, {"atoms": "Al6–F10", "group": "F", "length_ang": 1.857, "bond_order": 0.38, "charge": -0.65, "hydrogen_bonds_accepted": 1, "angle_from_the_leaving_atom": 87}, {"atoms": "Al6–F11", "group": "F", "length_ang": 1.792, "bond_order": 0.47, "charge": -0.71, "hydrogen_bonds_accepted": 0, "angle_from_the_leaving_atom": 175}]}, {"point": "saddle 3", "what": "Between the two ends of its descents, Al6–N5 breaks.", "unstable_mode_per_cm": "132i", "that_mode_mostly_changes": ["N5–Al6"], "free_energy_at_25_C_kJ_per_mol": {"ωB97M-V": -12.1, "PBE0-D3(BJ)": 5.3, "r²SCAN-D4": -19.1, "LC-ωPBE-D3(BJ)": 4.1, "ωB97M-V in C-PCM": -20.3}, "energy_without_thermal_terms_by_ωB97M-V_kJ_per_mol": -109.6, "centre": "Al6", "centre's_charge": 1.55, "centre's_neighbours": [{"atoms": "Al6–N5", "group": "NH₂(Al), which leaves", "length_ang": 2.868, "bond_order": 0.1, "charge": -1.06, "hydrogen_bonds_accepted": 1}, {"atoms": "Al6–F8", "group": "F", "length_ang": 1.784, "bond_order": 0.44, "charge": -0.65, "hydrogen_bonds_accepted": 1, "angle_from_the_leaving_atom": 79}, {"atoms": "Al6–F9", "group": "F", "length_ang": 1.787, "bond_order": 0.43, "charge": -0.65, "hydrogen_bonds_accepted": 1, "angle_from_the_leaving_atom": 78}, {"atoms": "Al6–F10", "group": "F", "length_ang": 1.741, "bond_order": 0.51, "charge": -0.69, "hydrogen_bonds_accepted": 0, "angle_from_the_leaving_atom": 177}, {"atoms": "Al6–F11", "group": "F", "length_ang": 1.759, "bond_order": 0.49, "charge": -0.69, "hydrogen_bonds_accepted": 0, "angle_from_the_leaving_atom": 77}, {"atoms": "Al6–O13", "group": "OH₂", "length_ang": 1.97, "bond_order": 0.34, "charge": -0.74, "hydrogen_bonds_accepted": 0, "angle_from_the_leaving_atom": 90}]}, {"point": "the products' complex", "molecules": "AlH₂OF₄⁻ + AlH₆NO₃ + 3 H₂O", "free_energy_at_25_C_kJ_per_mol": {"ωB97M-V": -92.5, "PBE0-D3(BJ)": -85.4, "r²SCAN-D4": -100.7, "LC-ωPBE-D3(BJ)": -78.3, "ωB97M-V in C-PCM": -100.2}, "energy_without_thermal_terms_by_ωB97M-V_kJ_per_mol": -188.2, "centre": "Al6", "centre's_charge": 1.59, "centre's_neighbours": [{"atoms": "Al6–N5", "group": "NH₃(Al), which leaves", "length_ang": 4.094, "bond_order": 0, "charge": -0.83, "hydrogen_bonds_accepted": 0}, {"atoms": "Al6–O7", "group": "OH₂", "length_ang": 2.019, "bond_order": 0.32, "charge": -0.72, "hydrogen_bonds_accepted": 0}, {"atoms": "Al6–F8", "group": "F", "length_ang": 1.778, "bond_order": 0.46, "charge": -0.66, "hydrogen_bonds_accepted": 1}, {"atoms": "Al6–F9", "group": "F", "length_ang": 1.741, "bond_order": 0.48, "charge": -0.65, "hydrogen_bonds_accepted": 1}, {"atoms": "Al6–F10", "group": "F", "length_ang": 1.741, "bond_order": 0.48, "charge": -0.65, "hydrogen_bonds_accepted": 1}, {"atoms": "Al6–F11", "group": "F", "length_ang": 1.726, "bond_order": 0.52, "charge": -0.68, "hydrogen_bonds_accepted": 0}]}], "barrier": {"at_25_C_kJ_per_mol": {"ωB97M-V": 35.4, "PBE0-D3(BJ)": 35.4, "r²SCAN-D4": 34.9, "LC-ωPBE-D3(BJ)": 37.6, "ωB97M-V in C-PCM": 43.6}, "range_over_the_methods_kJ_per_mol": 8.7, "that_range_as_percent_of_ωB97M-V's_barrier": 25, "by_ωB97M-V_it_runs": "from intermediate 2 to saddle 3", "its_parts_by_ωB97M-V_kJ_per_mol": {"energy_in_a_vacuum": 21.9, "the_continuum": 22.8, "zero_point_energy": -7.0, "thermal_enthalpy": 1.5, "minus_T_times_entropy": -3.8}, "the_same_rise_by_the_structures'_B3LYP-D4_kJ_per_mol": 39.1}, "rates": [{"celsius": 25, "barrier_by_ωB97M-V_kJ_per_mol": 35.4, "log10_of_the_rate_per_second_with_1_mol_per_L_of_etchant": {"ωB97M-V": 6.6, "PBE0-D3(BJ)": 6.6, "r²SCAN-D4": 6.7, "LC-ωPBE-D3(BJ)": 6.2, "ωB97M-V in C-PCM": 5.2}}, {"celsius": 80, "barrier_by_ωB97M-V_kJ_per_mol": 35.0, "log10_of_the_rate_per_second_with_1_mol_per_L_of_etchant": {"ωB97M-V": 7.7, "PBE0-D3(BJ)": 7.2, "r²SCAN-D4": 7.8, "LC-ωPBE-D3(BJ)": 7.4, "ωB97M-V in C-PCM": 6.5}}], "net_reaction": {"about": "That bond's reaction with the neutral reagent, between separate molecules in the continuum with no explicit water, each at 1 mol/L but for water, which is pure. The form of [OH][Al]([OH])(<-[OH2])[NH][Al](<-[OH2])([F])[F] that is used has NH₂(Al)(Al) and OH(Al) in place of the named form's NH(Al)(Al) and OH₂(Al), since none was found that is clearly lower by ωB97M-V. The form of [NH2][Al]([OH])([OH])<-[OH2] that is used has NH₃(Al) and OH(Al) in place of the named form's NH₂(Al) and OH₂(Al), since none was found that is clearly lower by ωB97M-V. Against eight measured equilibria, ωB97M-V's net reactions are 28 kJ/mol (109%) too favourable for the four in which HF replaces a borate's OH, and 6 (47%) off on average for the rest. Against the NBS tables (Wagman et al., J. Phys. Chem. Ref. Data 11, Suppl. 2, 1982), ωB97M-V in SMD hydrates a lone HF 14 kJ/mol (43%) too weakly, and a water 4 kJ/mol (16%) too strongly, which by itself makes the side with HF too high.", "smiles": "F + [OH][Al]([OH])(<-[OH2])[NH][Al](<-[OH2])([F])[F] >> [NH2][Al]([OH])([OH])<-[OH2] + [OH2]->[Al]([F])([F])[F]", "free_energy_at_25_C_kJ_per_mol": {"ωB97M-V": -82.9, "PBE0-D3(BJ)": -74.7, "r²SCAN-D4": -81.9, "LC-ωPBE-D3(BJ)": -78.2, "CCSD(T)": -88.2, "ωB97M-V in C-PCM": -73.0}, "energy_without_thermal_terms_by_ωB97M-V_kJ_per_mol": -71.7}, "starts_in_the_search": 10544, "series": ["MF₂(H₂O)–NHM(OH)₂(H₂O), in which what changes is the element M", "AlF₂(H₂O)–NHAl(OH)₂(H₂O) with each etchant"], "structures_ang": {"the separate cluster": ["O -0.014 -1.773 -0.159", "Al 1.081 -0.529 0.663", "O 1.493 -1.250 2.181", "O 2.445 -0.096 -0.315", "N -0.180 0.907 0.766", "Al -1.293 1.266 -0.740", "O -1.619 -0.323 -1.424", "F -2.704 2.082 -0.268", "F -0.389 2.235 -1.804", "H 0.355 -2.558 -0.596", "H 2.250 -0.906 2.674", "H -0.792 0.728 1.573", "H -2.516 -0.592 -1.665", "H 0.332 1.763 1.015", "H -0.744 -1.342 -0.761", "H 2.294 0.387 -1.139"], "the reactants' complex": ["O 3.211 0.597 0.742", "Al 1.444 0.472 0.743", "O 0.296 0.802 2.086", "O 1.383 2.372 0.246", "N 0.567 -0.106 -0.860", "Al -1.361 -0.597 -1.100", "O -1.779 1.280 -1.496", "F -3.107 -0.948 -1.176", "F -1.077 -0.974 -2.817", "F -0.855 3.212 -0.283", "F 1.336 -3.163 -0.261", "O -1.713 -0.264 0.847", "O 1.521 -1.388 1.439", "O -1.010 -2.468 -0.602", "H 3.680 -0.210 0.991", "H 0.126 1.734 2.279", "H 2.002 2.657 -0.444", "H 0.452 2.764 0.012", "H 1.074 -0.926 -1.209", "H -1.403 2.086 -0.970", "H 0.731 0.600 -1.583", "H -2.732 1.428 -1.594", "H -2.571 0.144 1.035", "H -1.015 0.204 1.413", "H 1.489 -2.160 0.756", "H 0.849 -1.586 2.109", "H -0.042 -2.797 -0.483", "H -1.496 -2.764 0.182"], "saddle 1": ["O 2.647 -0.496 0.140", "Al 0.901 -0.019 0.031", "O -0.930 0.669 0.275", "O 1.077 1.233 -1.428", "N 0.360 -1.416 -1.292", "Al -1.344 -1.421 -2.105", "O -2.268 0.076 -1.917", "F -2.239 -2.515 -1.112", "F -1.361 -2.149 -3.653", "F -0.071 0.504 -3.398", "F -1.662 -0.277 2.556", "O 1.356 1.429 1.297", "O 0.419 -1.232 1.531", "O -0.200 1.684 3.409", "H 2.270 1.363 1.616", "H 2.953 -1.134 -0.515", "H 0.569 0.954 -2.337", "H 0.840 2.151 -1.231", "H 0.500 -2.318 -0.826", "H -1.891 0.733 -2.527", "H 1.069 -1.397 -2.032", "H -1.550 0.541 -0.503", "H 0.775 1.579 2.107", "H -1.396 0.364 1.104", "H -0.398 -0.962 2.066", "H -0.715 2.506 3.417", "H -0.849 0.963 3.173", "H 1.138 -1.411 2.156"], "intermediate 1": ["O 0.462 -1.101 -1.462", "Al -1.216 -0.948 -0.857", "O -1.990 -2.453 -1.293", "O -1.917 0.523 -1.508", "N -1.229 -0.723 1.039", "Al 0.264 -0.024 2.047", "O -0.656 1.745 1.953", "F 1.651 0.680 1.263", "F 0.170 0.137 3.766", "F 1.020 -1.648 2.123", "F 1.606 0.491 -2.771", "O -0.844 2.749 -0.435", "O 1.839 2.339 -0.899", "O 2.096 -2.648 -0.060", "H 1.006 -0.344 -2.087", "H -2.891 -2.608 -0.979", "H -2.058 0.579 -2.463", "H 1.857 1.775 -0.097", "H -1.415 -1.656 1.424", "H -0.745 2.183 1.038", "H -0.301 2.421 2.550", "H 1.871 -3.589 -0.129", "H 0.110 2.701 -0.692", "H -1.263 1.972 -0.895", "H 1.105 -1.714 -1.004", "H 1.802 1.688 -1.645", "H -2.068 -0.175 1.262", "H 1.734 -2.353 0.812"], "saddle 2": ["O -0.268 -1.713 -1.360", "Al -1.792 -0.891 -0.788", "O -3.086 -1.952 -1.254", "O -1.804 0.771 -1.356", "N -1.504 -0.623 1.058", "Al 0.136 0.297 1.745", "O -0.460 1.792 0.669", "F 1.680 1.152 1.936", "F -0.540 0.701 3.299", "F 0.894 -1.287 1.996", "F 1.406 -0.153 -0.726", "O 2.127 1.967 -2.030", "O 1.719 3.335 0.316", "O 0.417 -3.472 0.514", "H 0.545 -1.021 -1.148", "H -3.995 -1.703 -1.041", "H -1.676 0.997 -2.287", "H 2.019 2.666 0.966", "H -1.557 -1.518 1.554", "H 0.234 2.474 0.459", "H -0.949 1.567 -0.178", "H 0.657 -2.724 1.112", "H 1.873 1.115 -1.577", "H 3.039 1.836 -2.328", "H -0.033 -2.511 -0.805", "H 1.973 2.950 -0.558", "H -2.291 -0.079 1.428", "H 1.236 -3.973 0.385"], "intermediate 2": ["O 1.789 0.591 2.081", "Al 0.403 0.061 1.104", "O -0.845 1.355 2.003", "O 1.599 -1.221 0.190", "N -0.070 0.943 -0.510", "Al -1.928 0.876 -1.356", "O -2.359 -0.881 -0.370", "F -1.612 2.407 -2.234", "F -1.232 -0.185 -2.676", "F -2.540 1.745 0.167", "F -3.599 0.711 -1.982", "O 3.926 0.203 0.516", "O -0.684 -1.275 1.597", "O 0.488 -2.058 -2.062", "H 1.648 1.356 2.654", "H -1.224 1.082 2.852", "H -1.801 -1.113 0.436", "H 1.260 -1.559 -0.692", "H 0.068 1.949 -0.380", "H -3.282 -0.882 -0.076", "H -0.315 -2.162 1.491", "H 0.581 0.698 -1.258", "H 4.629 -0.271 0.983", "H 3.273 0.468 1.219", "H -1.613 1.559 1.382", "H 2.518 -0.884 0.067", "H 1.085 -2.159 -2.818", "H -0.163 -1.354 -2.329"], "saddle 3": ["O -1.618 -1.231 -0.688", "Al -0.138 -1.330 0.339", "O 0.332 -2.937 0.914", "O 0.961 -1.618 -1.304", "N 0.780 0.217 0.736", "Al -0.991 2.413 0.222", "O 0.880 0.585 -2.755", "F 0.157 2.576 -1.134", "F -1.869 1.537 1.509", "F -2.021 3.794 -0.028", "F 0.152 3.093 1.373", "O -1.283 -0.942 1.953", "O -2.030 1.267 -0.998", "O 3.100 -1.097 1.829", "H -1.531 -1.608 -1.574", "H 0.063 -3.170 1.811", "H -1.835 1.452 -1.930", "H 0.993 -0.803 -1.893", "H 0.703 0.765 1.588", "H 1.718 0.841 -3.168", "H 0.639 1.336 -2.158", "H 1.401 0.695 0.089", "H -2.065 -1.504 2.073", "H -1.611 -0.003 1.885", "H -1.913 0.249 -0.891", "H 1.882 -1.878 -1.142", "H 2.859 -2.034 1.886", "H 2.286 -0.667 1.454"], "the products' complex": ["O 1.277 0.918 0.404", "Al -0.248 1.524 1.009", "O -0.428 1.161 2.713", "O -0.522 3.174 0.480", "N -1.674 0.603 0.059", "Al 0.666 -2.755 -0.060", "O 1.278 -2.136 -1.882", "F 0.178 -3.271 1.569", "F -0.886 -2.048 -0.410", "F 1.934 -1.728 0.549", "F 0.973 -4.355 -0.630", "O -1.097 -1.510 3.220", "O -0.573 2.864 -2.312", "O 1.167 0.521 -2.212", "H 1.544 0.002 0.614", "H -1.128 1.615 3.202", "H 0.072 3.870 0.792", "H -0.817 -0.593 2.997", "H -2.573 0.644 0.550", "H 1.231 -1.151 -2.063", "H 0.843 -2.570 -2.632", "H -0.617 -2.097 2.598", "H -1.828 1.010 -0.869", "H 1.986 0.827 -2.630", "H -0.552 3.077 -1.351", "H -0.018 2.062 -2.382", "H -1.453 -0.398 -0.089", "H 1.264 0.741 -1.236"]}, "run_times": ["search by a learned potential (OrbMol-v2) plus a model of solvation (28 atoms): 839 s on 32 vCPUs (AMD EPYC).", "convergence of saddles, with the descents to their ends, by B3LYP-D4 in C-PCM water, in PySCF, 6 runs (28 atoms): 516 to 834 s each on 16 vCPUs (AMD EPYC, Intel Xeon).", "relaxation of the lowest candidates by B3LYP-D4 in C-PCM water, in PySCF, 6 runs (28 atoms): 155 to 488 s each on 16 vCPUs (AMD EPYC, Intel Xeon).", "search by a learned potential (OrbMol-v2) plus a model of solvation, 10 runs (11 to 28 atoms): 48 to 1,737 s each on 16 vCPUs (AMD EPYC, Intel Xeon).", "vibrations by B3LYP-D4 in C-PCM water, in PySCF, 9 runs (28 atoms): 577 to 830 s each on 32 vCPUs (AMD EPYC, Intel Xeon).", "def2-TZVPD single points in PySCF, in four functionals in SMD water, and in ωB97M-V also in C-PCM and a vacuum, 12 runs (28 atoms): 711 to 1,032 s each on 8 vCPUs (AMD EPYC, Intel Xeon).", "relaxation of the lowest candidates by B3LYP-D4 in C-PCM water, in PySCF (16 atoms): 170 s on 8 vCPUs (AMD EPYC).", "vibrations by B3LYP-D4 in C-PCM water, in PySCF (16 atoms): 253 s on 16 vCPUs (Intel Xeon).", "relaxation of the lowest candidates by B3LYP-D4 in C-PCM water, in PySCF, 7 runs (2 to 12 atoms): 12 to 130 s each on 4 vCPUs (AMD EPYC, Intel Xeon).", "vibrations by B3LYP-D4 in C-PCM water, in PySCF, 6 runs (2 to 12 atoms): 7 to 189 s each on 4 vCPUs (AMD EPYC, Intel Xeon).", "def2-TZVPD single points in PySCF, in four functionals in SMD water, and in ωB97M-V also in C-PCM and a vacuum, 6 runs (2 to 16 atoms): 11 to 322 s each on 4 vCPUs (AMD EPYC, Intel Xeon).", "search by a learned potential (OrbMol-v2) plus a model of solvation, 2 runs (2 to 7 atoms): 11 to 107 s each on 4 vCPUs (AMD EPYC)."]}